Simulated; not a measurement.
{"formula": "BaHgPaBr6", "space_group": "P-31c", "property": "refractive index and optical absorption", "method": {"name": "r²SCAN+rVV10 by independent particles, moved to HSE06's gap, without excitons, local fields, phonons or spin–orbit coupling", "program": "dft", "known_error": "We have no test on magnets, and in our tests on 54 other crystals with direct gaps over 1.2 eV, it missed the refractive index measured below the gap by 3% on average."}, "notes": ["Spin–orbit coupling, which is left out, splits a partly filled f shell, and may change the gap and this spectrum markedly.", "The onsets share the error of HSE06's gap. We have no test on such magnets, and in our tests on four magnetic dioxides of actinides HSE06 missed the measured gap by 0.3 eV on average.", "The remaining notes are on the crystal's structure and ground state.", "Few compounds of Pa have been made, so a missing competing phase is likelier than usual.", "A partly filled 5f shell has several states in r²SCAN, and a calculation can end in one that is up to 0.1 eV per atom above the lowest, with another gap and another ranking of the magnetic orders.", "r²SCAN puts the filled 5f levels of protactinium too high and the empty ones too low, so the real gap may be much wider than r²SCAN's, as it was by 1.5 to 2 eV in our tests of three dioxides.", "With spin–orbit coupling a gap in r²SCAN+rVV10 is usually too narrow, so it needn't be nearer the real one than the gap without.", "r²SCAN+rVV10 can choose the wrong magnetic order, or give one to a crystal that really has none."], "caution": "Some of these results are doubtful; see the notes after them.", "values": {"refractive_index_at_long_wavelengths": 1.78, "electronic_permittivity": 3.17, "refractive_index_at_589_nm": 1.82, "refractive_index_at_589_nm_by_polarisation": {"across c": 1.83, "along c": 1.81}, "birefringence_at_long_wavelengths": 0.023, "birefringence_at_589_nm": 0.025, "abbe_number": 24, "onset_of_direct_absorption_at_1_per_μm_eV": 3.6, "onset_above_band_gap_eV": 0.85, "onset_of_direct_absorption_at_10_per_μm_eV": 4.16, "direct_absorption_at_589_nm_per_μm": 0, "efficiency_of_an_ideal_solar_cell_0.5_μm_thick_by_direct_absorption_percent": 1.1}, "structure": {"cell": {"a": 8.097, "c": 13.315}, "sites": [["Ba", "2c", "1/3", "2/3", 0.25], ["Hg", "2b", 0, 0, 0], ["Pa", "2d", "2/3", "1/3", 0.25], ["Br", "12i", 0.0389, 0.3989, 0.6271]], "relaxed_in": "r²SCAN+rVV10", "starting_structure": "a calculated one from the Alexandria database"}, "ground_state": {"method": "r²SCAN+rVV10", "program": "dft", "energy_above_hull_meV_per_atom": 122, "magnetic_order": "ferromagnetic", "kind_of_order_is_decided_in_this_method": false}, "notes_on_the_results": {"notes": ["Every transition is moved up by 1.62 eV, which makes the least direct gap 2.86 eV, as in HSE06. The band gap in HSE06 is 2.76 eV, and without phonons nothing is absorbed between the two.", "The transition across r²SCAN+rVV10's least direct gap, at M, is forbidden or nearly so: its Kane energy 2|p|²/m is under 0.01 eV. The first transition at that point whose mean Kane energy is 1 eV or more lies 2.75 eV higher.", "Direct absorption that is under 1 per μm, but can still matter in a thick piece, begins at the least direct gap of 2.86 eV.", "The polarisations' onsets lie close together: their spread, from where one reaches 1 per μm to where all do, is 0.04 eV.", "Up to 10 eV, the mean ε₂, smoothed by 0.1 eV, has 5 peaks, of which the lowest in energy and the most prominent are 0.45 at 3.8 eV, 0.74 at 4.2 eV, 5.0 at 7.4 eV and 3.7 at 8.8 eV.", "Sunlight (AM1.5G) offers 3.5 mA/cm² above the band gap of 2.76 eV, of which a film 500 nm thick on a mirror, with no reflection at its front, absorbs 0.5 by direct transitions. With only the radiative loss of a perfect absorber with that gap, a film's efficiency would be 1.1%. That is as uncertain as the absorption near the edge.", "The shift exceeds the gap that it corrects, so the strength of the absorption near the edge is uncertain. Where that absorption is strong, the index is uncertain too, even at long wavelengths. In a magnet one shift for all transitions is crude, and those within an ion's own shell, which colour many such crystals, are missing. With Pa, spin–orbit coupling could lower the edge by anything from almost nothing to about 1.2 eV, and no value from this spectrum is corrected for that. If p, d or f levels of Hg and Pa form a band edge, spin–orbit coupling mixes them, which can brighten a weak or forbidden transition, though not one that parity forbids. r²SCAN+rVV10 misplaces the f levels of Pa, so the transitions from or to them are unreliable.", "The remaining notes are on the crystal's structure and ground state.", "The crystal's relaxation moved far from the starting structure.", "The crystal's strongest bonds, judged by their lengths, formed layers before its relaxation, and now form a three-dimensional network.", "The ground state's moments on protactinium are the spins alone, without the orbital moments that spin–orbit coupling brings. The real moments on protactinium, and their order, may be quite different, or they may vanish.", "The magnetic order is undecided, since the lowest states are too close to rank with confidence. The spins lie 8.1 Å or more apart and hardly couple, so they would be paramagnetic at all but the lowest temperatures."]}, "run_times": {"this_property": ["HSE06 single point with band energies (18 atoms, 12 k-points, bands at 2 k-points, spin-polarised): 5.9 min on 16 vCPUs (Intel Xeon).", "HSE06 single point with band energies (18 atoms, 12 k-points, bands at 2 k-points, spin-polarised): 3.5 min on 32 vCPUs (Intel Xeon).", "PBEsol+U single point, 2 runs (18 atoms, 3 k-points, spin-polarised): 13 to 40 s each on 4 vCPUs (Intel Xeon).", "PBEsol+U search for the lowest filling of the orbitals (18 atoms, 3 k-points, spin-polarised, light settings): 11 s on 4 vCPUs (Intel Xeon).", "r²SCAN+rVV10 single point with independent-particle optics, 2 runs (18 atoms, 75 k-points, spin-polarised): 35 s (1 k-point for the optics, 67 empty bands) and 27 min (159 empty bands, k·p interpolation between the k-points) on 16 vCPUs.", "Together these used 11 vCPU-hours."]}}